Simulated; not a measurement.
{"formula": "V4C2SbAs", "space_group": "P-6m2", "property": "magnetic ordering temperature, exchange couplings and magnons", "method": {"name": "r²SCAN linear response, with a classical Monte Carlo", "program": "The DFT code and UppASD 6.0.2"}, "notes": ["The spins are turned slightly, with all the electrons free to relax, and the energy is mapped on E = −Σ J e·e over pairs of unit vectors, so a positive J favours parallel spins.", "The Curie–Weiss temperature is much rougher than an ordering temperature, and can have the wrong sign where couplings compete.", "A coupling's neighbours are the number of such pairs that an atom of its first site has, on average.", "An element's sites are numbered as they come in the structure.", "The values leave out spin–orbit coupling.", "The remaining notes are on the crystal's structure and ground state.", "r²SCAN can give a metal moments that are too large, or that the real one lacks, and can choose the wrong order."], "caution": "Some of these results are doubtful; see the notes after them.", "structure": {"cell": {"a": 3.132, "c": 11.938}, "sites": [["V", "2g", 0, 0, 0.3525], ["V", "2h", "1/3", "2/3", 0.183], ["C", "2i", "2/3", "1/3", 0.2642], ["Sb", "1a", 0, 0, 0], ["As", "1d", "1/3", "2/3", 0.5]], "relaxed_in": "r²SCAN", "starting_structure": "a calculated one from the Open Quantum Materials Database"}, "values": {"neel_temperature_K": 178, "mean_field_temperature_K": 265, "curie_weiss_temperature_K": 241, "model_keeps_the_order": true, "magnon_bandwidth_meV": 341, "fastest_magnon_speed_km_per_s": 21, "mean_spins_with_what_they_induce_μB": {"V2": 0.64}, "chief_couplings": [{"pair": "V2–V2", "distance_Å": 3.13, "neighbours": 6, "spins": "parallel", "J_meV": 2.4}, {"pair": "V2–V2", "distance_Å": 4.37, "neighbours": 1, "spins": "parallel", "J_meV": 35.5}, {"pair": "V2–V2", "distance_Å": 5.38, "neighbours": 6, "spins": "parallel", "J_meV": -0.8}, {"pair": "V2–V2", "distance_Å": 5.42, "neighbours": 6, "spins": "parallel", "J_meV": 1.1}, {"pair": "V2–V2", "distance_Å": 6.26, "neighbours": 6, "spins": "parallel", "J_meV": 1.8}, {"pair": "V2–V2", "distance_Å": 6.97, "neighbours": 6, "spins": "parallel", "J_meV": -0.6}, {"pair": "V2–V2", "distance_Å": 7.57, "neighbours": 1, "spins": "opposed", "J_meV": 2.3}, {"pair": "V2–V2", "distance_Å": 12.07, "neighbours": 6, "spins": "opposed", "J_meV": -0.5}]}, "ground_state": {"method": "r²SCAN", "program": "dft", "energy_above_hull_meV_per_atom": 84, "magnetic_order": "antiferromagnetic", "kind_of_order_is_decided_in_this_method": false}, "notes_on_the_results": {"notes": ["In this calculation it is a metal. The moment on V1 (0.12 μB) counts as induced, and not as a spin. Induced moments are by Hirshfeld's partitioning.", "All of one atom's couplings add up to: V2 +68.4 meV. In such a sum each counts as positive where it favours this order. The model fades them out between 12 and 24 Å, and each sum is of the faded ones, though the chief couplings are given whole. In the model, parallel spins lie 3.1 meV per spin above this order, with the structure held.", "In the model this order is stable against every small turn, so no spiral, canting or other order lies lower.", "Moments this small change their size as they turn, which the model leaves out, so the temperatures may be wrong by a factor of two or more.", "The magnons are from linear spin-wave theory without anisotropy. The higher magnons would be broadened by the electrons' spin flips. The model holds these small moments at a fixed size, so its magnons may be far off.", "The response is on a k-mesh of 768 points, with a smearing of 0.1 eV.", "A metal's distant couplings converge slowly. In our test on 142 metals of up to 16 atoms, by the force theorem, a k-mesh 1.5 times as fine, with the couplings faded out by 36 Å, changed the mean-field temperature by a median 1%. It changed those stiffnesses and magnon speeds that we would give as values by a median 3%, and one in ten by over 14%, and it reversed the order's stability against small turns in 9 of the metals.", "The remaining notes are on the crystal's structure and ground state.", "The magnetic order is undecided, since the lowest states are too close to rank with confidence."]}, "run_times": {"this_property": ["r²SCAN single point (16 atoms, 162 k-points, spin-polarised, light settings): 20 s on 4 vCPUs (Intel Xeon).", "r²SCAN single point with exchange couplings (16 atoms, 768 k-points, spin-polarised): 16 min on 60 vCPUs (Intel Xeon).", "UppASD, classical Heisenberg Monte Carlo temperature scan with the model's ground state and spin waves (4 spins and 2,260 couplings per cell, supercells of some thousands of spins): 10 min on 4 vCPUs (AMD EPYC).", "Together these used 17 vCPU-hours."]}}